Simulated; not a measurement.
{"formula": "BaHf(PO4)2", "space_group": "C2/m", "property": "point defect", "of": {"defect": "Ba vacancy"}, "method": {"name": "r²SCAN supercell at one k-point, searched from several starting structures in PBEsol, corrected for its size, and set against HSE06's band edges", "program": "VASP 6.6.1, with our DFT code for the band edges and the permittivity, and pydefect 0.10.1 for the correction", "known_error": "This sort of defect wasn't checked systematically, but donors' levels deeper than 0.1 eV were 0.4 eV from measured ones on average, and anion vacancies' 0.6 eV, and localised holes were up to 0.8 eV too deep; formation energies were 0.5 eV off for Schottky and Frenkel pairs, nearly all in halides, and a like calculation of neutral oxygen vacancies was 0.8 eV off."}, "notes": ["Charges from +4 to −2 were calculated, in a supercell of 48 atoms whose images lie 9.5 Å apart. There, at one mean-value k-point, away from Γ, VASP relaxed 42 defect structures with PBEsol, and then, with r²SCAN, the best at each charge that the defect held. A relaxation stops, often at its first step in the second functional, once it is predicted to gain under 4 meV more in the first or 8 meV in the second, and that gain is counted. One that runs out of steps may have up to 50 meV left. The size correction (after Kumagai and Oba) uses a static permittivity of 8.1 to 17.8 by axis.", "The remaining notes are on the crystal's structure and ground state.", "The gap in r²SCAN is typically 20 to 30% too narrow, by our tests."], "caution": "Some of these results are doubtful; see the notes after them.", "values": {"host_band_gap_eV": 6.82, "stable_charges": null, "transition_levels": [{"charges": "0/-1", "above_valence_band_eV": null, "below_conduction_band_eV": null}, {"charges": "-1/-2", "above_valence_band_eV": 2.1, "below_conduction_band_eV": 4.73, "kind": "hole localised at the defect"}], "formation_energy_with_fermi_level_at_valence_band_top_eV": {"+1": 3.32, "0": null, "-1": 4.69, "-2": 6.79}, "formation_energy_with_fermi_level_in_mid_gap_eV": -0.03, "growth_for_these_energies": {"favours_the_defect": "most", "chemical_potentials_from_elements_at_0_K_eV": {"Ba": -7.28}, "in_equilibrium_with": ["O₂ gas at 1000 K and 1 bar", "solid HfP₂O₇ from the Materials Project"]}, "opposite_growth": {"chemical_potentials_from_elements_at_0_K_eV": {"Ba": -3.91}, "in_equilibrium_with": ["elemental P", "solid Ba₃(PO₄)₂ from the Materials Project", "solid HfO₂ from the Materials Project"], "adds_to_formation_energy_eV": 3.36}, "unpaired_electrons": {"-1": 1, "-2": 0}, "capture_of_a_carrier": {"charge_before": -1, "captures": "electron", "zero_phonon_line_eV": 4.73, "relaxation_energy_eV": 1.6, "mean_phonon_energy_meV": 84, "huang_rhys_factor": null, "classical_barrier_to_nonradiative_capture_eV": 1.53, "emission_peak_if_radiative_eV": 3.13, "emission_width_at_300_K_eV": 0.9}}, "structure": {"cell": {"a": 8.546, "b": 5.313, "c": 7.892, "beta": 93.46}, "sites": [["Ba", "2a", 0, 0, 0], ["Hf", "2c", 0, 0, 0.5], ["P", "4i", 0.3636, 0, 0.719], ["O", "4i", 0.2282, 0, 0.5828], ["O", "4i", 0.313, 0, 0.8991], ["O", "8j", 0.0349, 0.2637, 0.3111]], "relaxed_in": "r²SCAN", "starting_structure": "a calculated one from the Materials Project"}, "ground_state": {"method": "r²SCAN", "program": "our DFT code", "energy_above_hull_meV_per_atom": 0, "magnetic_order": "none"}, "notes_on_the_results": {"notes": ["Aligned by the mean electrostatic potential, HSE06's valence-band top lies 0.81 eV below r²SCAN's, and its conduction-band bottom 0.43 eV above r²SCAN's, whose gap is 5.58 eV with the supercell's settings. These values leave out spin–orbit coupling, which narrows the ground state's gap by 0.02 eV. Unless it is said below, a deep level stays put while those edges move, so its depth changes by that edge's shift.", "The level (0/−1) isn't given: a further hole may well be held like the one before it, but this method can't show how deeply. At the level (−1/−2) the hole is localised on a single O (one with 2 Ba and 1 P neighbours). Its energy is taken from the orbital that it empties, in the distorted cell with that orbital filled, since r²SCAN would spread it out, and moves with the valence-band top from r²SCAN to HSE06.", "At a charge of −2, its 10 nearest O (at first 2.83 to 3.18 Å away) move by up to 0.4 Å outwards. At a charge of +1, with one unpaired electron and 97% of the atoms' spin on two O, one O atom nearby moves 2.0 Å, and then has 1 O at 1.33 Å, while one other O atom moves 1.0 Å away from the site. At a charge of −1 the defect has the localised hole. 77% of its orbital is on one O, with 11% on another O nearby. The first O's bond to P, of 1.51 Å, lengthens by 0.08 Å, and its 2 bonds to Ba, of 2.82 to 2.94 Å, lengthen by 0.29 Å.", "At a charge of −1 the defect can capture an electron from the conduction-band bottom, which frees 4.73 eV. The atoms then move, by 4.9 amu^½ Å in mass-weighted distance, and give 1.60 eV to phonons, so the emission peaks at 3.13 eV. Of that relaxation, 0.59 eV is the correction for the cell's size, mostly for the ions' polarisation beyond it. The motion and its forces are only those within the cell. By the forces that set off that motion, the phonons' mean energy is 84 meV, and so the Huang–Rhys factor is 19. That makes the band 0.86 eV wide at half its height in the cold, and 0.90 eV at 300 K. The two states' parabolas cross 1.5 eV up, which is the classical barrier to capture without light. Any error in HSE06's gap passes into these energies. Stiff modes rule the phonons' mean energy, and far softer ones the atoms' motion, so that Huang–Rhys factor can't be trusted. The electron is taken from its band's edge, though by this method it first traps itself in this crystal, by 0.84 eV, which would lower the zero-phonon line by as much. In our tests in GaN, this method's emission peaks were 0.15 to 0.9 eV too low.", "At a charge of +4, +3, +2 and 0 at least one starting structure didn't settle, or rearranged the whole cell, and is left out. At a charge of 0 or above, the vacancy's holes can bond the anions around it in many ways. So further starting structures brought those anions together, or moved one towards the empty site. The most promising new structures, if any, were also relaxed in r²SCAN, and count where it finds them clearly lower. A still lower one isn't ruled out.", "These further numbers aren't settled. States at a charge of +2 and 0 aren't counted, since this method can't put a further, loosely held hole on the same footing as the trapped first one. If they are counted, then by r²SCAN's own states, at +4, +2, +1, 0, −1 and −2, without the trapped one, (+2/+1) lies 0.02 eV above the valence-band top, the metastable (0/−1) lies 0.16 eV above the valence-band top and (+1/−1) lies 1.12 eV above the valence-band top. A carrier in a wide orbital is counted from its band edge there, and moves with it from r²SCAN to HSE06. The energy of so spread a hole depends on the cell. At its one k-point, the perfect crystal's highest filled level lies 0.10 eV below the valence-band top.", "By this method a hole also traps itself in the perfect crystal, by 1.20 eV, so no more than the rest of its depth binds it to the defect. Whether a charge more positive than 0 is stable isn't known, since that turns on an energy that this method can't give.", "These numbers aren't settled, and are only for information. The charges that came out stable are +1, −1 and −2. With the Fermi level at the valence-band top, the formation energy came out at 4.48 eV or less at a charge of 0. A bound isn't a run's energy, but that of the next charge with a weakly bound carrier added. Counted from the valence-band top, the runs put the level (+1/−1) at 0.69 eV.", "O₂ is taken as no richer than at 1000 K and 1 bar, and all else is at 0 K. With the Fermi level less than 3.43 eV below the conduction-band bottom its energy is below zero, so it would form until it had pushed the Fermi level back.", "The size correction reaches 1.5 eV, so the energy at a charge of −2 is less sure. Only the nearest neighbours are listed, so longer bonds may be left out. HSE06 often makes so wide a gap too narrow, by a few tenths of an eV or, in the widest, by over 2 eV, so levels may lie further from one edge or both than is given, and one just inside the true gap may be missed. The edges' error also passes into the formation energies of charged states, and of those with a shallow or localised carrier."]}, "run_times": {"this_property": ["Our DFT code, r²SCAN single point (12 atoms, 48 k-points): 9 s on 4 vCPUs (AMD EPYC).", "Our DFT code, HSE06 single point with band energies (12 atoms, 30 k-points, bands at 3 k-points): 56 s on 16 vCPUs (AMD EPYC).", "Our DFT code, r²SCAN single point with band energies (12 atoms, 108 k-points, bands at 4 k-points): 10 s on 4 vCPUs (AMD EPYC).", "Our DFT code, r²SCAN DFPT Γ-point phonons, permittivity and Born charges with their ground state (12 atoms, 48 k-points, further k-points of its own for the field's response): 26 s on 16 vCPUs (AMD EPYC).", "pydefect, finite-size charge corrections, 45 runs: 2 to 4 s each on 4 vCPUs, summing to 1.8 min.", "Its runs, timed or not, include those on the perfect crystal, and any on an element, but not those behind its hull of competing phases."]}}